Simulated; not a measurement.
{"formula": "CaAu8Al2", "space_group": "C2/m", "property": "plasma frequency and Fermi velocity", "method": {"name": "r²SCAN", "program": "The DFT code and BoltzTraP2 26.3.1", "known_error": "In our tests on 28 metals, its plasma frequencies missed the measured ones by 13% in the median and were mostly too high, most of all in the magnets Fe and FeSn, at 1.7 and 2.6 times the measured."}, "notes": ["BoltzTraP2 interpolated the bands from 2181 irreducible k-points. The sums over the Fermi surface are at 300 K, without spin–orbit coupling. The plasma frequency is Drude's, unscreened. All electrons are taken to have one mean free path λ, which isn't calculated. Correlations that make electrons heavier are left out."], "values": {"plasma_frequency_eV": 5.12, "rms_fermi_velocity_1e5_m_per_s": 8.45, "resistivity_times_mean_free_path_1e-16_ohm_m2": 16.8, "lowest_plasma_frequency_eV": 3.85, "highest_plasma_frequency_eV": 6.37, "resistivity_times_mean_free_path_along_best_axis_1e-16_ohm_m2": 11.6, "resistivity_times_mean_free_path_along_worst_axis_1e-16_ohm_m2": 26.8}, "structure": {"cell": {"a": 14.185, "b": 4.17, "c": 7.682, "beta": 116.83}, "sites": [["Ca", "2a", 0, 0, 0], ["Au", "4i", 0.1003, 0, 0.4742], ["Au", "4i", 0.1862, 0, 0.8945], ["Au", "4i", 0.3303, 0, 0.6922], ["Au", "4i", 0.4603, 0, 0.2699], ["Al", "4i", 0.2792, 0, 0.2912]], "relaxed_in": "r²SCAN", "starting_structure": "a calculated one from the Alexandria database"}, "ground_state": {"method": "r²SCAN", "program": "dft", "energy_above_hull_meV_per_atom": 39, "magnetic_order": "none"}, "notes_on_the_results": {"notes": ["The plasma frequency is 6.37 eV along b, 4.84 at 8° from a and 3.85 at 8° from the normal to the ab plane, with a root mean square of 5.12. On their own k-mesh, these sums have 0.26 states per eV and atom at the Fermi level.", "The resistivity times λ is 11.6 × 10⁻¹⁶ Ω m² along b, 18.3 at 11° from a and 26.8 at 11° from the normal to the ab plane, with a harmonic mean of 16.8."]}, "run_times": {"this_property": ["r²SCAN single point with band energies, 9 runs (11 atoms, 225 k-points): from 13 s (bands at 112 k-points) to 33 s (bands at 727 k-points) on 16 vCPUs (AMD EPYC), summing to 3.4 min.", "BoltzTraP2, band interpolation and Boltzmann transport, 4 runs (11 atoms, 6 bands): from 8 s (774 irreducible k-points) to 32 s (2,181 irreducible k-points) on 4 vCPUs (AMD EPYC), summing to 63 s.", "Together these used 58 vCPU-minutes."]}}